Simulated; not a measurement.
{"formula": "RbTlS3", "space_group": "P2_1", "property": "refractive index and optical absorption", "method": {"name": "r²SCAN+rVV10 by independent particles, moved to HSE06's gap, without excitons, local fields, phonons or spin–orbit coupling", "program": "dft", "known_error": "In our tests on 54 crystals with direct gaps over 1.2 eV, it missed the refractive index measured below the gap by 3% on average, while Abbe numbers were about a quarter too high, and absorption near the edge was often only half the measured."}, "notes": ["Local fields, which are strong in a molecule or a molecular ion, would lower the index most along its bonds, and can halve the birefringence. If p, d or f levels of Tl form a band edge, spin–orbit coupling mixes them, which can shrink the spread between polarisations.", "The onsets share the error of HSE06's gap. In our tests on 150 semiconductors to which it gave 1 to 4 eV, HSE06 missed the measured gap by 0.3 eV on average, and was up to about 1 eV too narrow in ionic ones.", "Coordinates of k are in the reciprocal axes of the conventional cell.", "The remaining notes are on the crystal's structure and ground state.", "The gap in r²SCAN+rVV10 is typically 20 to 30% too narrow, by our tests."], "caution": "Some of these results are doubtful; see the notes after them.", "values": {"refractive_index_at_long_wavelengths": 2.35, "electronic_permittivity": 5.52, "refractive_index_at_589_nm": 2.85, "refractive_index_at_589_nm_by_polarisation": {"perpendicular to the ab plane": 2.54, "along b": 2.92, "along a": 3.06}, "birefringence_at_long_wavelengths": 0.269, "birefringence_at_589_nm": 0.523, "abbe_number": null, "onset_of_direct_absorption_at_1_per_μm_eV": 1.94, "onset_above_band_gap_eV": 0.12, "onset_of_direct_absorption_at_10_per_μm_eV": 2.35, "direct_absorption_at_589_nm_per_μm": 4.9, "efficiency_of_an_ideal_solar_cell_0.5_μm_thick_by_direct_absorption_percent": 22.2}, "structure": {"cell": {"a": 5.172, "b": 7.063, "c": 8.259, "beta": 97.05}, "sites": [["Rb", "2a", 0.2355, 0, 0.3876], ["Tl", "2a", 0.4836, 0.0642, 0.8915], ["S", "2a", 0.0999, 0.8517, 0.7641], ["S", "2a", 0.2022, 0.521, 0.3353], ["S", "2a", 0.315, 0.3982, 0.8562]], "relaxed_in": "r²SCAN+rVV10", "starting_structure": "a calculated one from the Alexandria database"}, "ground_state": {"method": "r²SCAN+rVV10", "program": "dft", "energy_above_hull_meV_per_atom": 63, "magnetic_order": "none"}, "notes_on_the_results": {"notes": ["Every transition is moved up by 0.61 eV, which makes the least direct gap 1.93 eV, as in HSE06. The band gap in HSE06 is 1.82 eV, and without phonons nothing is absorbed between the two.", "The transition across r²SCAN+rVV10's least direct gap, at the zone-boundary point k = (0.5, 0, 0), is allowed: its Kane energy 2|p|²/m is 1.10 eV, as a mean over polarisations. That is summed over the 2 transitions within about 0.03 eV of the lowest.", "Some polarisation reaches 1 per μm at 1.93 eV, and at 2.25 eV all of them do, a spread of 0.32 eV. The first polarisation lies at 36° from a and the last at 38° from c, 84° apart.", "Up to 9 eV, the mean ε₂, smoothed by 0.1 eV, has 6 peaks, of which the lowest in energy and the most prominent are 5.4 at 2.7 eV, 5.1 at 4.9 eV, 5.0 at 6.5 eV and 6.7 at 8.2 eV.", "Light of 589 nm lies above the direct gap, so the index there is the real part of a complex one, which we haven't tested and which can change fast with the wavelength. The mean index rises by 0.2369 from 656 to 486 nm, for an Abbe number of 7.8, which doesn't count, since the crystal absorbs at or near those wavelengths.", "Sunlight (AM1.5G) offers 19.1 mA/cm² above the band gap of 1.82 eV, of which a film 500 nm thick on a mirror, with no reflection at its front, absorbs 15.9 by direct transitions. With only the radiative loss of a perfect absorber with that gap, a film's efficiency would be 22.2%."]}, "run_times": {"this_property": ["HSE06 single point with band energies (10 atoms, 54 k-points, bands at 6 k-points): 29 s on 16 vCPUs (Intel Xeon).", "r²SCAN+rVV10 single point with independent-particle optics (10 atoms, 60 k-points, 30-point k-mesh for the optics, 93 bands, k·p interpolation between the k-points): 1.7 min on 4 vCPUs (Intel Xeon).", "r²SCAN+rVV10 single point with independent-particle optics (10 atoms, 60 k-points, 1 k-point for the optics, 17 empty bands): 39 s on 4 vCPUs (Intel Xeon).", "Together these used 17 vCPU-minutes."]}}